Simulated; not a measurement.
{"formula": "MgCrP2O7", "space_group": "P-1", "property": "magnetic ordering temperature, exchange couplings and magnons", "method": {"name": "r²SCAN+U (U = 1 eV on Cr) fit to collinear orders' energies, with a classical Monte Carlo", "program": "The DFT code and UppASD 6.0.2", "known_error": "On oxides and fluorides with a U it was mostly too low, and came within a quarter of the measured ordering temperature for 7 of 9 in our first test but only 1 of 11 in a second, where it gave 0.1 to 2 times the measured one, and it was far too high for a ferromagnetic iodide."}, "notes": ["These values belong to the calculated collinear order, which may well not be the real one, and another order would have others.", "The couplings are from the energies of collinear orders, with the relaxed crystal held. 22 runs were made, in cells of up to 44 atoms. The k-meshes have 24 to 48 points.", "The model leaves out anisotropy, which can hold a collinear order against a small gain.", "The Curie–Weiss temperature is much rougher than an ordering temperature, and can have the wrong sign where couplings compete.", "A coupling's neighbours are the number of such pairs that an atom of its first site has, on average.", "With the same couplings, quantum spins S would have mean-field and Curie–Weiss temperatures (S + 1)/S times as large as these classical ones.", "With a U the couplings and magnons may still be too strong. Classical spins order too low, which can hide that in the temperature.", "The remaining notes are on the crystal's structure and ground state.", "In our tests on oxides, the gap in r²SCAN with a U missed measured ones by 0.5 eV on average, and was about as often too wide as too narrow.", "r²SCAN+U can choose the wrong magnetic order, or give one to a crystal that really has none."], "caution": "Some of these results are doubtful; see the notes after them.", "structure": {"cell": {"a": 5.408, "b": 6.433, "c": 7.436, "alpha": 80.86, "beta": 87.14, "gamma": 71.9}, "sites": [["Mg", "2i", 0.1694, 0.3438, 0.3553], ["Cr", "2i", 0.2206, 0.8404, 0.823], ["P", "2i", 0.2765, 0.8005, 0.3805], ["P", "2i", 0.3171, 0.3139, 0.9094], ["O", "2i", 0.1046, 0.6528, 0.4301], ["O", "2i", 0.1174, 0.0436, 0.3239], ["O", "2i", 0.1464, 0.5436, 0.8257], ["O", "2i", 0.2013, 0.1346, 0.891], ["O", "2i", 0.3984, 0.3105, 0.1046], ["O", "2i", 0.411, 0.7251, 0.195], ["O", "2i", 0.4778, 0.7741, 0.5219]], "relaxed_in": "r²SCAN+U (U = 1 eV on Cr)", "starting_structure": "a calculated one from the Alexandria database"}, "values": {"curie_temperature_K": null, "mean_field_temperature_K": null, "curie_weiss_temperature_K": 0.88, "model_keeps_the_order": false, "magnon_bandwidth_meV": null, "mean_spins_with_what_they_induce_μB": {"Cr": 4.0}, "chief_couplings": [{"pair": "Cr–Cr", "distance_Å": 3.86, "neighbours": 1, "J_meV": 0.54}, {"pair": "Cr–Cr", "distance_Å": 4.91, "neighbours": 1, "J_meV": -0.07}, {"pair": "Cr–Cr", "distance_Å": 5.16, "neighbours": 1, "J_meV": -0.04}, {"pair": "Cr–Cr", "distance_Å": 5.29, "neighbours": 1, "J_meV": -0.14}, {"pair": "Cr–Cr", "distance_Å": 5.41, "neighbours": 2, "J_meV": -0.04}, {"pair": "Cr–Cr", "distance_Å": 5.83, "neighbours": 1, "J_meV": -0.01}, {"pair": "Cr–Cr", "distance_Å": 5.97, "neighbours": 1, "J_meV": -0.11}, {"pair": "Cr–Cr", "distance_Å": 6.43, "neighbours": 2, "J_meV": 0.17}, {"pair": "Cr–Cr", "distance_Å": 7.44, "neighbours": 2, "J_meV": -0.09}]}, "ground_state": {"method": "r²SCAN+U", "program": "dft", "energy_above_hull_meV_per_atom": 11, "magnetic_order": "ferromagnetic", "kind_of_order_is_decided_in_this_method": false}, "notes_on_the_results": {"notes": ["They are fitted to E = −Σ J e·e over pairs of unit vectors, so a positive J favours parallel spins. There are 11 couplings, out to 7.4 Å, which take in those of longer bonds. Of the couplings, 2 are too small to tell from none, and taken as none. The fit misses the energies by 0.00 meV per spin, where those energies span 1.2 meV per spin. One of the orders lies 0.52 meV per spin below the calculated order.", "All of one atom's couplings add up to: Cr +0.23 meV.", "Cooled in UppASD, the model ends in another collinear order, 0.52 meV per spin below this order. That gain is 82.1% of the cooled state's energy. In that state the Cr–Cr pairs at 5.29 Å that are parallel in this order have a mean cosine of −1.00, and the Cr–Cr pairs at 7.44 Å that are parallel in this order have a mean cosine of −1.00.", "In a classical Monte Carlo (UppASD) the cooled state orders at 2.9 K, against 4.9 K in mean field. Since that state isn't the collinear order that was calculated, neither of its temperatures is given as a value.", "The remaining notes are on the crystal's structure and ground state.", "The magnetic order is undecided, since the lowest states are too close to rank with confidence.", "The gap depends on the order: in r²SCAN+U and on the same k-points, another state, with opposed spins and no net moment, has a gap that is 0.18 eV wider."]}, "run_times": {"this_property": ["r²SCAN+U single point, 22 runs (spin-polarised): from 12 s (22 atoms, 48 k-points) to 57 s (44 atoms, 36 k-points) on 16 vCPUs (AMD EPYC), summing to 7.4 min.", "UppASD, classical Heisenberg Monte Carlo temperature scan with the model's ground state (2 spins and 12 couplings per cell, supercells of some thousands of spins): 20 s on 16 vCPUs (Intel Xeon).", "Together these used 2.1 vCPU-hours."]}}